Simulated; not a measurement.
{"formula": "Ba2In2O5", "space_group": "Ima2", "property": "relaxed structure and formation energy", "method": {"name": "r²SCAN", "program": "dft", "known_error": "On oxides and halides in our tests, it missed measured formation enthalpies by 0.07 eV per atom and volumes by 1% on average. Its competing phases and elements may have used one too. Put on one zero, their energies agreed within 0.13 meV per atom in nine of ten, but about one magnetic run in fifty ended in another state."}, "notes": ["A learned potential took the relaxation's first steps, and DFT finished it. No distortion of lower symmetry was looked for, except any that an order of spins or orbitals brings, so the crystal may be unstable against one.", "The hull is built from a list of measured and predicted phases of these elements, in the same method. Most of those were relaxed by a learned potential and then loosely by DFT, which in a few left the potential's cell as it was.", "A label such as In1 counts that element's sites, in the structure's order.", "The formation energy is relative to bcc Ba, tetragonal In and O₂ molecules.", "The gap of an oxide of Zn, Cd, In or tetravalent Sn in r²SCAN is often half the real one."], "values": {"formation_energy_eV_per_atom": -2.317, "energy_above_hull_meV_per_atom": 1, "cohesive_energy_eV_per_atom": 4.88, "band_gap_eV": 1.4, "gap_is_direct": true, "least_direct_gap_eV": 1.4, "density_g_per_cm3": 6.33, "volume_Å3_per_atom": 17.04, "magnetic_order": "none", "dimensions_of_bonding": 3, "is_polar": true, "nearest_neighbours_Å": {"In–O": 2.04, "Ba–O": 2.65}, "neighbours": {"Ba": "8 O at 2.65 to 3.19 Å [1 more O at 3.53 Å]", "In1": "6 O (2 at 2.14, 2 at 2.15 and 2 at 2.32 Å) [InO₆ octahedron, angles 85 to 94°]", "In2": "4 O (2 at 2.04 and 2 at 2.09 Å) [InO₄, with angles of 103, 104, 105 and 135°]", "O1": "2 In at 2.09 Å (129° apart) and 2 Ba at 2.65 Å", "O2": "2 In at 2.14 and 2.15 Å (173° apart) and 4 Ba at 2.77 to 2.86 Å", "O3": "2 In at 2.04 and 2.32 Å (149° apart) and 3 Ba (1 at 2.69, 1 at 2.89 and 1 at 3.19 Å)"}, "shortest_distances_of_other_pairs_Å": {"Ba–In": 3.48, "Ba–Ba": 3.65, "In–In": 3.77}, "lowest_mixture_of_other_formulas": [{"formula": "Ba3In2O6", "space_group": "I4/mmm", "share_of_atoms": 0.611, "formation_energy_eV_per_atom": -2.413, "structure_is_from": "the Materials Project"}, {"formula": "BaIn2O4", "space_group": "P2_1/m", "share_of_atoms": 0.389, "formation_energy_eV_per_atom": -2.17, "structure_is_from": "OQMD"}], "energy_above_that_mixture_meV_per_atom": 1}, "measured": ["The measured optical gap is 2.94 eV, at an unstated temperature, by diffuse reflectance spectroscopy, on a polycrystal, taken here to be of the form with space group Ima2 (Vlasov et al., Physical Chemistry Chemical Physics, 2019).", "Measured: volume 16.97 Å³/atom (diffraction)."], "structure": {"cell": {"a": 16.709, "b": 6.135, "c": 5.983}, "sites": [["Ba", "8c", 0.1089, 0.0153, 0], ["In", "4a", 0, 0, 0.4952], ["In", "4b", 0.25, 0.5633, 0.0263], ["O", "4b", 0.25, 0.6332, 0.3687], ["O", "8c", 0.0081, 0.7459, 0.2488], ["O", "8c", 0.1371, 0.0537, 0.4742]], "relaxed_in": "r²SCAN", "before_relaxation": {"source": "a calculated one from the Materials Project", "space_group": "Ima2", "cell": {"a": 16.807, "b": 6.15, "c": 6}, "sites": [["Ba", "8c", 0.1092, 0.0147, 0], ["In", "4a", 0, 0, 0.4952], ["In", "4b", 0.25, 0.5633, 0.026], ["O", "4b", 0.25, 0.6337, 0.3677], ["O", "8c", 0.0077, 0.7458, 0.2489], ["O", "8c", 0.1371, 0.0512, 0.474]]}}, "notes_on_the_results": {"notes": ["Through its 8 O, Ba shares faces with 3 Ba and 3 In, edges with 2 In, and corners with 9 Ba and 3 In. Through its 6 O, In1 shares faces with 6 Ba, edges with 2 Ba, and corners with 6 In (In–O–In 149 to 173°). Through its 4 O, In2 shares edges with 2 Ba, and corners with 6 Ba and 4 In (In–O–In 129 to 149°).", "Learned potentials relaxed some other structures of this formula and put them higher, and DFT didn't calculate them, so one may still be lower. The nearest are in space groups C2/c and Pmm2, and are estimated to lie about 30 and 55 meV per atom higher.", "The relaxed crystal is itself among the listed phases, one from the Materials Project, and the Materials Project or the COD lists a sample in its space group.", "No moments survive from a start with parallel spins.", "The band gap is direct, at Γ. The valence bands are as high at the zone-boundary point k = (1, 0, 0), to within 0.01 eV. Here k is in the reciprocal axes of the conventional cell."]}, "run_times": {"relaxation_and_ground_state": ["r²SCAN single point, 2 runs (18 atoms): 19 s (144 k-points) and 25 s (32 k-points, spin-polarised) on 4 vCPUs.", "r²SCAN relaxation (18 atoms, 32 k-points, 5 steps): 19 s on 4 vCPUs (AMD EPYC 9R45).", "r²SCAN single point with band energies, 2 runs (18 atoms, 32 k-points): 21 s (bands at 60 k-points) and 24 s (bands at 8 k-points) on 4 vCPUs.", "Together these used 7.2 vCPU-minutes."]}}